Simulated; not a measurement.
{"formula": "Sc2O3", "space_group": "Ia-3", "property": "a dopant's or impurity's charge states, levels and formation energy", "of": {"defect": "interstitial K"}, "series": ["Guests between the atoms in Sc2O3 (Ia-3)", "K between the atoms in different crystals"], "results": {"r²SCAN": {"method": {"name": "r²SCAN supercell at one k-point, searched from several starting structures in PBEsol, with more supplied afterwards, corrected for its size, and set against HSE06's band edges, with the energies of the states that are stable or nearly so from a larger supercell of 160 atoms", "program": "VASP 6.6.1 for the supercells and the alignment of the band edges, and our DFT code for the host's permittivities, gap in HSE06 and competing phases, with our own scripts for the search, the relaxations and the size correction", "known_error": "As it's run here, against 10 measured levels of interstitials (all in Si or Ge), this method was 0.08 eV off on average, or 7% of the gap (18% at worst), where guessing mid-gap is 27% off. Any that it didn't find in the gap (2) count as at its edge. That passed our mark. The tests of the method as it's run here weren't blind: the calculation, and our rules for which values count, were refined after results on those cases had been seen, though nothing was fitted to them. Formation energies were checked only for 8 interstitial 3d metals in Si, and were 0.43 eV (16%) from measured ones on average, and mostly too low.", "formation_energies": "They are VASP's, all lowered by 0.14 eV, which is our DFT code's difference from it on single points at a charge of +1, each with its own elements. That is because VASP's PAW files here are lighter."}, "values": {"host_band_gap_in_HSE06_eV": 5.69, "stable_charges": [1, 0], "further_charges_may_be_stable": true, "transition_levels": [{"charges": "+1/0", "above_valence_band_eV": 5.0, "below_conduction_band_eV": 0.7}], "formation_energy_with_fermi_level_at_valence_band_top_eV": {"+1": 0.48, "0": 5.48}, "formation_energy_with_fermi_level_in_mid_gap_eV": 3.33, "growth_for_these_energies": {"favours_the_defect": "most", "chemical_potentials_from_elements_at_0_K_eV": {"K": 0.0}, "in_equilibrium_with": ["elemental K"]}, "unpaired_electrons": {"+1": 0, "0": 1}, "capture_of_a_carrier": {"charge_before": 0, "captures": "hole", "zero_phonon_line_eV": 5.0, "relaxation_energy_eV": 1.61, "mean_phonon_energy_meV": null, "huang_rhys_factor": null, "classical_barrier_to_nonradiative_capture_eV": null, "emission_peak_if_radiative_eV": 3.39, "emission_width_at_300_K_eV": null}}, "bader_charges": {"method": "Bader's partition of r²SCAN's density in our DFT code, on VASP's structures and spins, in units of e. They are usually much smaller than formal charges.", "by_the_cell's_charge": {"+1": {"guest": 0.76, "nearest_neighbours": [{"element": "Sc", "count": 1, "mean_charge": 2.0, "in_the_perfect_crystal": 2.1}, {"element": "O", "count": 9, "mean_charge": -1.38, "in_the_perfect_crystal": -1.4}]}, "0": {"guest": 0.72, "nearest_neighbours": [{"element": "Sc", "count": 3, "mean_charge": 1.92, "in_the_perfect_crystal": 2.09}, {"element": "O", "count": 6, "mean_charge": -1.39, "in_the_perfect_crystal": -1.4}]}, "−1": {"guest": 0.7, "nearest_neighbours": [{"element": "Sc", "count": 4, "mean_charge": 1.87, "in_the_perfect_crystal": 2.1}, {"element": "O", "count": 6, "mean_charge": -1.4, "in_the_perfect_crystal": -1.4}]}}}, "second_code": {"method": "Our DFT code repeated the stable states in r²SCAN as single points on VASP's structures and spins, with its own PAW files and its own energies of the elements. It then searched each for a lower electronic state, with the spin free and the atoms held. The structures, the band edges, any change in a larger supercell and any hydrogen-like estimate are taken from the first calculation, so those aren't checked.", "levels_above_valence_band": {"(+1/0)": {"VASP_eV": 5.0, "dft_eV": 5.01, "difference_as_percent_of_the_gap": 0.2}}, "formation_energy_from_the_elements_in_mid_gap": {"VASP_eV": 3.46, "dft_eV": 3.33, "difference_as_percent": -3.9}, "search_by_charge": {"+1": "It found no state more than 0.05 eV lower.", "0": "It found no state more than 0.05 eV lower.", "−1": "It found no state more than 0.05 eV lower."}}, "g0w0": {"method": "Our DFT code ran G₀W₀ from r²SCAN, without spin–orbit coupling, on the host's own cell, with a k-mesh of 2×2×2, and on the defect's closed shells, with the supercell's 80 sites and one k-point. A closed shell's quasiparticle gives the level with the atoms held, and our own code corrects that for the cell's size, taking its charge as a point. VASP's energy of the relaxation that follows is added where an electron leaves, and subtracted where one arrives. A level that takes several electrons at once is the mean of its steps. These levels weren't converged in the cell's size or checked against measurements, and a d or f level can depend strongly on the functional from which G₀W₀ starts.", "host's_gap_eV": 6.34, "levels": {"(+1/0)": {"r²SCAN's_level_as_percent_of_HSE06's_gap": 88, "no_value_in_G₀W₀": "Some of the charge went to a band."}}}}, "HSE06": {"method": {"name": "HSE06 supercell at one k-point, with the atoms relaxed from where r²SCAN left them after a search in PBEsol, and from the structures that were supplied afterwards, and corrected for its size, with r²SCAN's changes of energy in a larger supercell of 160 atoms", "program": "Our DFT code, after the semilocal runs in VASP 6.6.1, with our own scripts for the search, the relaxations and the size correction", "known_error": "As it's run here, against 9 measured levels of interstitials (all in Si or Ge), this method was 0.13 eV off on average, or 12% of the gap (28% at worst), where guessing mid-gap is 26% off. Any that it didn't find in the gap (2) count as at its edge. That missed our pass mark, since it lacked over a fifth of the levels. It gave no value for 1 more. The tests of the method as it's run here weren't blind: the calculation, and our rules for which values count, were refined after results on those cases had been seen, though nothing was fitted to them."}, "values": {"host_band_gap_eV": 5.71, "stable_charges": null, "transition_levels": null}}, "DD-RSH-CAM": {"method": {"name": "DD-RSH-CAM supercell at one k-point, with the atoms relaxed from where r²SCAN left them after a search in PBEsol, and from the structures that were supplied afterwards, and corrected for its size, with r²SCAN's changes of energy in a larger supercell of 160 atoms", "program": "Our DFT code, after the semilocal runs in VASP 6.6.1, with our own scripts for the search, the relaxations and the size correction", "known_error": "As it's run here, against 9 measured levels of interstitials (all in Si or Ge), this method was 0.23 eV off on average, or 20% of the gap (54% at worst), and mostly too high, where guessing mid-gap is 26% off. Any that it didn't find in the gap (2) count as at its edge. That missed our pass mark, since it lacked over a fifth of the levels. It gave no value for 1 more. The tests of the method as it's run here weren't blind: the calculation, and our rules for which values count, were refined after results on those cases had been seen, though nothing was fitted to them."}, "values": {"host_band_gap_eV": 7.28, "stable_charges": [1, 0], "further_charges_may_be_stable": true, "transition_levels": [{"charges": "+1/0", "above_valence_band_eV": 6.02, "below_conduction_band_eV": 1.26}], "capture_of_a_carrier": {"charge_before": 0, "captures": "hole", "zero_phonon_line_eV": 6.02, "relaxation_energy_eV": 1.58, "mean_phonon_energy_meV": null, "huang_rhys_factor": null, "classical_barrier_to_nonradiative_capture_eV": null, "emission_peak_if_radiative_eV": 4.43, "emission_width_at_300_K_eV": null}}}}, "agreement": "The functionals r²SCAN and DD-RSH-CAM agree that this defect can turn positive (a donor level), and that it is stable at a charge of +1 and 0. A level counts here however deep it is, and needn't dope the crystal. Further charges may be stable in each. The defect has no settled list of charges in HSE06. The one level that can be compared is (+1/0): r²SCAN and DD-RSH-CAM put it 88% and 83% of the way up their gaps, and differ by 5% of the gap. Levels that aren't settled in HSE06 are left out of this comparison, and may differ more. These results aren't independent: they share the structures that were supplied, the hybrids otherwise start from r²SCAN's structures and spins, or from each other's, and try no other charge, and r²SCAN takes HSE06's band edges.", "formation_energy_from_the_elements_in_mid_gap": {"about": "The guest comes from its element at 0 K, and any atom that it replaces returns to its own, so no compound limits their chemical potentials. The Fermi level is in the middle of HSE06's gap, and each method has its own lowest charge there. The elements have r²SCAN's structures and magnetic orders in each method, but for weak moments and moves worth under 0.05 eV, and any change that r²SCAN found in a larger supercell is added in each. Unless it's noted otherwise, the r²SCAN and rev-vdW-DF2 values are VASP's, shifted by our DFT code's difference from it on single points in r²SCAN. The HSE06 value comes from the same code and supercells as its levels, with no dispersion forces. The rev-vdW-DF2 value comes from single points in VASP on r²SCAN's structures and spins, at each charge within 0.5 eV of the lowest in r²SCAN. HSE06's and rev-vdW-DF2's formation energies haven't been checked against measurements.", "r²SCAN": {"program": "VASP, shifted towards our DFT code", "charge": 1, "energy_eV": 3.33}, "HSE06": {"no_value": "It isn't settled in this method."}, "rev-vdW-DF2": {"program": "VASP, shifted towards our DFT code", "charge": 1, "energy_eV": 3.15}, "agreement": {"on_the_sign": "they agree", "spread_eV": 0.18, "spread_as_percent_of_the_mean_size": 6}}, "explaining_quantities": {"about": "These are for the first supercell, and the charges that came out stable, except those whose energy is only an estimate. Each functional relaxes from the last one's structure, and stops once it's predicted to gain under 8 meV more (16 in r²SCAN, after its first step), so distances may be a few hundredths of an Å off its own minimum, or still the last one's. One k-point can split bonds that should be equal, by as much as 6% for a soft centre in a narrow gap, and so a splitting of that size doesn't show a real distortion. A guest's move off its site may be false too. Orbitals are Kohn–Sham ones at the supercell's one k-point, which misses the band edges, and count from that functional's own valence-band top with no correction for the cell's charge, so they aren't transition levels. The nearest atoms needn't all be bonded.", "host_band_edges_on_r²SCAN's_structure_with_the_mean_potentials_aligned": {"r²SCAN": {"valence_band_top_eV": 0.0, "conduction_band_bottom_eV": 4.45}, "HSE06": {"valence_band_top_eV": -0.68, "conduction_band_bottom_eV": 5.02}}, "host_static_permittivity_in_r²SCAN_principal_values": [15.6, 15.6, 15.6], "r²SCAN": {"moments_and_shares": "within VASP's atomic spheres", "by_charge": {"+1": {"no_atom_moved_in_this_functional": true, "nearest_atoms_Å": {"O": [2.36, 2.36, 2.36, 2.83, 2.84, 2.84, 2.87, 2.87, 2.87], "Sc": [2.81]}, "largest_move_of_a_host_atom_Å": 1.67, "the_cell's_moment_μB": 0, "highest_filled_orbital": {"eV": 0.16, "percent_on_the_guest": 2}, "lowest_empty_orbital": {"eV": 4.4, "percent_on_the_guest": 0}}, "0": {"nearest_atoms_Å": {"O": [2.31, 2.32, 2.38, 2.43, 2.47, 2.65], "Sc": [2.49, 2.52, 2.61, 2.88]}, "largest_move_of_a_host_atom_Å": 0.64, "the_cell's_moment_μB": 1, "moment_on_the_guest_μB": 0.01, "highest_filled_orbital": {"eV": 3.39, "percent_on_the_guest": 1}, "lowest_empty_orbital": {"eV": 4.55, "percent_on_the_guest": 1}}, "-1": {"is_settled": false, "nearest_atoms_Å": {"O": [2.32, 2.32, 2.32, 2.45, 2.45, 2.45], "Sc": [2.6, 2.66, 2.67, 2.67]}, "largest_move_of_a_host_atom_Å": 0.74, "the_cell's_moment_μB": 0, "highest_filled_orbital": {"eV": 3.63, "percent_on_the_guest": 3}, "lowest_empty_orbital": {"eV": 4.64, "percent_on_the_guest": 0}}}}, "HSE06": {"moments_and_shares": "Hirshfeld's and Voronoi's, in our DFT code", "by_charge": {"+1": {"is_settled": false, "nearest_atoms_Å": {"O": [2.36, 2.36, 2.37, 2.85, 2.85, 2.85, 2.87, 2.87, 2.87], "Sc": [2.83]}, "largest_move_of_a_host_atom_Å": 1.67, "the_cell's_moment_μB": 0, "highest_filled_orbital": {"eV": 0.14, "percent_on_the_guest": 1}, "lowest_empty_orbital": {"eV": 5.69, "percent_on_the_guest": 0}}, "-1": {"is_settled": false, "nearest_atoms_Å": {"O": [2.33, 2.33, 2.33, 2.46, 2.47, 2.47], "Sc": [2.62, 2.68, 2.68, 2.69]}, "largest_move_of_a_host_atom_Å": 0.77, "the_cell's_moment_μB": 0, "highest_filled_orbital": {"eV": 4.14, "percent_on_the_guest": 2}, "lowest_empty_orbital": {"eV": 5.91, "percent_on_the_guest": 0}}}}, "DD-RSH-CAM": {"moments_and_shares": "Hirshfeld's and Voronoi's, in our DFT code", "by_charge": {"+1": {"nearest_atoms_Å": {"O": [2.36, 2.36, 2.36, 2.85, 2.85, 2.85, 2.88, 2.88, 2.88], "Sc": [2.82]}, "largest_move_of_a_host_atom_Å": 1.66, "the_cell's_moment_μB": 0, "highest_filled_orbital": {"eV": 0.17, "percent_on_the_guest": 1}, "lowest_empty_orbital": {"eV": 7.18, "percent_on_the_guest": 0}}, "0": {"nearest_atoms_Å": {"O": [2.31, 2.31, 2.38, 2.45, 2.48, 2.67], "Sc": [2.5, 2.51, 2.62, 2.88]}, "largest_move_of_a_host_atom_Å": 0.63, "the_cell's_moment_μB": 1, "moment_on_the_guest_μB": 0.01, "highest_filled_orbital": {"eV": 4.48, "percent_on_the_guest": 0}, "lowest_empty_orbital": {"eV": 7.25, "percent_on_the_guest": 1}}, "-1": {"is_settled": false, "nearest_atoms_Å": {"O": [2.33, 2.33, 2.33, 2.47, 2.47, 2.47], "Sc": [2.62, 2.68, 2.68, 2.68]}, "largest_move_of_a_host_atom_Å": 0.77, "the_cell's_moment_μB": 0, "highest_filled_orbital": {"eV": 4.7, "percent_on_the_guest": 2}, "lowest_empty_orbital": {"eV": 7.46, "percent_on_the_guest": 0}}}}}, "structure": {"host": {"relaxed_in": "r²SCAN", "relaxed_by": "our DFT code", "cell": {"a": 9.834}, "sites": [["Sc", "8a", 0, 0, 0], ["Sc", "24d", 0.2859, 0, 0.25], ["O", "48e", 0.0955, 0.1415, 0.6312]], "starting_structure": "a measured one from the Crystallography Open Database"}, "defect_in_r²SCAN": {"supercell_vectors_Å": [[0.0, 0.0, -9.834], [0.0, 9.834, 0.0], [9.834, 0.0, 0.0]], "the_16_nearest_atoms_from_the_guest_by_charge_Å": {"+1": [["O", -0.85, 1.94, -1.03], ["O", 1.94, -1.03, -0.85], ["O", -1.03, -0.85, 1.95], ["Sc", 1.63, 1.62, 1.63], ["O", 2.04, 1.94, -0.31], ["O", -0.31, 2.04, 1.95], ["O", 1.94, -0.31, 2.04], ["O", -0.61, -0.26, -2.79], ["O", -0.26, -2.79, -0.6], ["O", -2.79, -0.61, -0.26], ["Sc", -2.23, 0.73, -1.85], ["Sc", 0.73, -1.85, -2.22], ["Sc", -1.85, -2.23, 0.73], ["Sc", 2.8, 0.6, -1.83], ["Sc", -1.83, 2.8, 0.6], ["Sc", 0.6, -1.83, 2.81]], "0": [["O", -2.18, -0.52, 0.59], ["O", 0.99, 2.09, -0.1], ["O", 0.2, -0.92, -2.18], ["O", 0.15, -0.5, 2.37], ["O", 2.45, -0.34, 0.11], ["Sc", 1.74, 0.86, -1.56], ["Sc", -1.35, 0.92, 1.92], ["Sc", -1.4, -1.91, -1.1], ["O", 0.2, -2.64, 0.06], ["Sc", 1.6, -1.85, 1.53], ["O", -2.01, 2.13, 0.17], ["O", 0.18, 1.83, -2.56], ["O", -2.46, -0.4, -2.12], ["Sc", -0.54, 3.17, -0.99], ["O", 0.1, 2.18, 2.79], ["Sc", -3.42, 0.69, -0.63]], "-1, not settled": [["O", -2.25, 0.48, 0.32], ["O", 0.31, -2.25, 0.47], ["O", 0.48, 0.31, -2.25], ["O", -0.13, 2.43, 0.25], ["O", 0.25, -0.13, 2.44], ["O", 2.44, 0.25, -0.13], ["Sc", -1.5, -1.51, -1.5], ["Sc", 1.51, 1.84, -1.2], ["Sc", -1.2, 1.5, 1.85], ["Sc", 1.85, -1.2, 1.51], ["O", -2.37, -0.04, -2.53], ["O", -2.53, -2.38, -0.03], ["O", -0.03, -2.54, -2.38], ["Sc", -1.02, 1.39, -3.22], ["Sc", -3.22, -1.03, 1.4], ["Sc", 1.4, -3.22, -1.02]]}}}, "notes": {"on all the methods": ["Charges from +1 to −1 were calculated, in a supercell of 80 atoms whose images lie 9.8 Å apart. There, at one mean-value k-point, away from Γ, VASP relaxed 87 defect structures with PBEsol, and then, with r²SCAN, the best at each charge that the defect held. A relaxation stops, often at its first step in the second functional, once it is predicted to gain under 4 meV more in the first or 8 meV in the second (16 after its first step), and that gain is counted. One that runs out of steps may have up to 50 meV left. The size correction (after Kumagai and Oba) uses a static permittivity of 15.6. Of the structures in PBEsol, 72 began from random places, at charges of +1, 0 and −1. An earlier best structure at each such charge was also relaxed further in PBEsol, towards a tolerance of 0.2 meV. Where PBEsol left other forms near the best there, the lowest few were relaxed in r²SCAN too. Last, two in PBEsol began from the best structure of a nearby charge. That stage found no clearly lower state that is counted. Since the first supercell's size can decide between close structures, one more of them, at a charge of −1, was relaxed in r²SCAN in a larger one too. No clearly lower state came of that. After all that, one more structure was supplied, since other runs of ours suggested a lower state or a further stable charge. At +1 there was one that we had reached by relaxations, at this charge or others, from a structure that a separate search of ours by DFT had found for the same defect in another supercell. That one was relaxed in r²SCAN in the first supercell and, if it was sound there, in the larger one, which decides. That lowered r²SCAN's own state by 0.29 eV at +1. Each form that we had reached so was also tried in PBEsol at any nearby charge where it seemed promising, and only the best were supplied.", "At a charge of −1 the defect has more electrons than its kind usually holds. The extra electrons may be trapped on the host's atoms beside it, and no run shows whether they would be lower if trapped far away.", "But for what was supplied, only its likeliest places and some random ones were calculated, so a lower one may have been missed.", "A guest that takes a host atom's site, and leaves that atom between the others, can count as this defect too, but the search often misses such forms. The values aren't compared with those of the two as separate defects, which may cost less.", "Only the nearest neighbours are listed, so longer bonds may be left out.", "Every value leaves out spin–orbit coupling, which in r²SCAN hardly changes the host's gap.", "The host was relaxed with its symmetry kept. On a coarser k-mesh that both codes took, VASP's gap with the supercell's PAW files differs from our DFT code's in HSE06 by −0.010 eV (−0.2%), and in DD-RSH-CAM by +0.015 eV (+0.2%).", "DD-RSH-CAM's share of exact exchange comes from the electronic permittivity in r²SCAN, and wasn't made self-consistent. Fitted to the screening in the random-phase approximation on r²SCAN's bands, its inverse range is 1.45 Å⁻¹.", "The search can still miss a lower structure. In 91 settled defects of a random sample, twelve further random starting structures at each charge that they held lowered the least energy at some Fermi level by over 0.1 eV in 11, in r²SCAN's first supercell. The median of those falls was 0.4 eV (17% of the gap), and the largest 1.9 eV. Counting unstable charges too, 27 of 424 states fell by over 0.1 eV. This record's search had one more round than was tested there, and how often that still misses a structure wasn't measured.", "To scale any error here, 0.1 eV is 1.8% of this crystal's gap in HSE06. The tests and other runs of ours that the methods' notes cite mostly used earlier builds of the programs."], "on r²SCAN": ["Aligned by the mean electrostatic potential, HSE06's valence-band top lies 0.68 eV below r²SCAN's, and its conduction-band bottom 0.57 eV above r²SCAN's, whose gap is 4.45 eV with the supercell's settings. Unless it is said below, a deep level stays put while those edges move, so its depth changes by that edge's shift.", "With r²SCAN, VASP also relaxed the states that are stable or nearly so in a larger supercell, of 160 atoms whose images lie 13.9 Å apart, and corrected them likewise. That changed their energies by +0.09 eV at +1, −0.02 eV at 0 and −0.06 eV at −1. The results include those changes, while the structures and the relaxation that follows a capture are the first cell's. Any other charge takes the change of the nearest one that was repeated. Counting from the valence-band top, the first cell alone gave (+1/−1) at 5.09 eV. Not all of that is settled. A still larger cell might move (+1/0) by up to as much again, either way.", "At a charge of +1, it has 9 O at 2.36 to 2.87 Å and 1 Sc at 2.81 Å, and one Sc atom has moved 1.7 Å away from it. At a charge of 0, with one unpaired electron and 70% of the atoms' spin on two Sc, it has 6 O at 2.31 to 2.65 Å and 3 Sc at 2.49 to 2.61 Å. At a charge of −1, it has 6 O at 2.32 to 2.45 Å and 4 Sc at 2.60 to 2.67 Å, and one Sc atom has moved 0.7 Å away from it.", "At a charge of 0 the defect can capture a hole from the valence-band top, which frees 5.00 eV. The atoms then rearrange, by 15.9 amu^½ Å in mass-weighted distance, and give 1.61 eV to phonons, so the emission peaks at 3.39 eV. Of that relaxation, 0.32 eV is the correction for the cell's size, mostly for the ions' polarisation beyond it. The motion and its forces are only those within the cell. An atom moves by 1.5 Å or more, even to the nearest copy of the final structure. Any error in HSE06's gap passes into these energies. So this capture's relaxation may include a step from one well to another, which one pair of parabolas doesn't describe, and no phonon energy, Huang–Rhys factor, barrier or width is given. The hole is taken from its band's edge, though by this method it first traps itself in this crystal, by 0.43 eV, which would lower the zero-phonon line by as much. In our tests of an earlier version of this method in GaN, emission peaks were 0.15 to 0.9 eV too low, or 4 to 26% of its gap.", "A charge more negative than 0 would be unusual for this defect, and isn't counted. Whether a charge more negative than 0 is stable isn't known, since that turns on an energy that this method can't give.", "These numbers aren't settled, and are only for information. With the Fermi level at the valence-band top, the formation energy came out at 10.51 eV at a charge of −1. Counted from the valence-band top, the runs put the level (0/−1) at 5.04 eV.", "HSE06 often makes so wide a gap too narrow, by a few tenths of an eV or, in the widest, by over 2 eV, so levels may lie further from one edge or both than is given, and one just inside the true gap may be missed. The edges' error also passes into the formation energies of charged states, and of those with a shallow or localised carrier.", "The chemical potentials rest on energies at 0 K in r²SCAN, by our DFT code, of the elements, the host and any competing phases, each relaxed within its symmetry and searched for lower magnetic states in small cells. Those phases were picked from lists of known and predicted crystals by earlier calculations and learned potentials' estimates, so one may have been missed. Unmeasured cells that seem to be only the host with a little of the guest weren't counted.", "Between the charges +1 and 0 this K's Bader charge changes by only 0.04 e, so the carriers that make that difference probably lie mostly on the host's atoms.", "Between the charges 0 and −1 this K's Bader charge changes by only 0.02 e, so the carriers that make that difference probably lie mostly on the host's atoms."], "on HSE06": ["Our DFT code then relaxed the perfect cell and five of the defect's structures in HSE06, on the same lattice. The perfect cell's atoms moved by up to 0.01 Å, which gained 0.01 eV, and the defect's structures were given the same moves beforehand. The valence-band top and the gap of 5.71 eV are HSE06's by our DFT code for the crystal's own cell, whose atoms were relaxed likewise, but on a k-mesh and with its symmetry kept. That widened the gap by 0.02 eV.", "The study in r²SCAN has these doubts. A charge more negative than 0 would be unusual for this defect, and isn't counted. Whether a charge more negative than 0 is stable isn't known, since that turns on an energy that this method can't give. The hybrid started only from what was supplied, and from that study's structures, so a level beside a charge of −1 isn't settled here either.", "At each structure's end our DFT code searched for a lower electronic state, with the net spin free. The atoms were held in that search, so it can miss a state that is lower only once they have moved. For the states that count it found none more than 0.03 eV lower.", "Last, this hybrid relaxed the defect straight from each supplied structure. At +1 that gave the state that counts, whose gain on relaxing is from there.", "With r²SCAN, VASP also relaxed the states that are stable or nearly so in a larger supercell, of 160 atoms whose images lie 13.9 Å apart, and corrected them likewise. That changed their energies by +0.09 eV at +1, −0.02 eV at 0 and −0.06 eV at −1. HSE06 wasn't run in that cell, and its energies at those charges are given the same changes. A still larger cell might move a level by up to as much again, either way. Any other charge takes the change of the nearest one that was repeated.", "As the Fermi level rises through the gap, the defect's charge seems to go from +1 to −1. (+1/−1) isn't settled, and came out 5.15 eV above the valence-band top and 0.56 eV below the conduction-band bottom. It takes more than one electron at once, but there the charge 0 lies 0.01 eV higher, so near that a negative U isn't shown.", "Counting from the valence-band top, the study from r²SCAN's energies, in HSE06's gap of 5.69 eV on r²SCAN's structure, has (+1/0) at 5.00 eV; (0/−1) at 5.04 eV. Not all of that study's levels are settled.", "At a charge of +1, it has 9 O at 2.36 to 2.87 Å and 1 Sc at 2.83 Å, and one Sc atom has moved 1.7 Å away from it. At a charge of −1, it has 6 O at 2.33 to 2.47 Å and 4 Sc at 2.62 to 2.69 Å, and one Sc atom has moved 0.8 Å away from it.", "The defect's own relaxation in HSE06 gained 0.02 eV at +1, 0.02 eV at 0 and 0.03 eV at −1.", "The following capture's numbers are only for information, and aren't settled, since one of its two states isn't counted as stable. At a charge of −1 the defect can capture a hole from the valence-band top, which frees 5.14 eV. The atoms then move, by 9.5 amu^½ Å in mass-weighted distance, and give 0.99 eV to phonons, so the emission peaks at 4.15 eV. Of that relaxation, 0.19 eV is the correction for the cell's size, mostly for the ions' polarisation beyond it. The motion and its forces are only those within the cell. By the forces that set off that motion, the phonons' mean energy is 57 meV, and so the Huang–Rhys factor is 17. That makes the band 0.56 eV wide at half its height in the cold, and 0.62 eV at 300 K. The two states' parabolas cross 4.4 eV up, which is the classical barrier to capture without light. Any error in HSE06's gap passes into these energies. This capture is at the level (0/−1), 5.14 eV above the valence-band top and 0.57 eV below the conduction-band bottom. That isn't among the levels above, since the state at a charge of 0 misses being stable by 0.01 eV where it comes nearest. In that state, with one unpaired electron and 59% of the atoms' spin on two Sc, it has 6 O at 2.32 to 2.67 Å and 3 Sc at 2.50 to 2.62 Å.", "HSE06 often makes so wide a gap too narrow, by a few tenths of an eV or, in the widest, by over 2 eV, so levels may lie further from one edge or both than is given, and one just inside the true gap may be missed."], "on DD-RSH-CAM": ["Our DFT code then relaxed the perfect cell and five of the defect's structures in DD-RSH-CAM, on the same lattice. The perfect cell's atoms moved by up to 0.01 Å, which gained 0.05 eV, and the defect's structures were given the same moves beforehand. The valence-band top and the gap of 7.28 eV are DD-RSH-CAM's by our DFT code for the crystal's own cell, whose atoms were relaxed likewise, but on a k-mesh and with its symmetry kept. That widened the gap by 0.05 eV. DD-RSH-CAM's share of exact exchange falls from 100% at short range to 24% at long range, which is the inverse of the crystal's electronic permittivity, and is half way between at 0.3 Å.", "The study in r²SCAN has these doubts. A charge more negative than 0 would be unusual for this defect, and isn't counted. Whether a charge more negative than 0 is stable isn't known, since that turns on an energy that this method can't give. The hybrid started only from what was supplied, and from that study's structures, so a level beside a charge of −1 isn't settled here either.", "At each structure's end our DFT code searched for a lower electronic state, with the net spin free. The atoms were held in that search, so it can miss a state that is lower only once they have moved. For the states that count it found none more than 0.03 eV lower.", "Last, this hybrid relaxed the defect straight from each supplied structure. At +1 that gave the state that counts, whose gain on relaxing is from there.", "With r²SCAN, VASP also relaxed the states that are stable or nearly so in a larger supercell, of 160 atoms whose images lie 13.9 Å apart, and corrected them likewise. That changed their energies by +0.09 eV at +1, −0.02 eV at 0 and −0.06 eV at −1. DD-RSH-CAM wasn't run in that cell, and its energies at those charges are given the same changes. A still larger cell might move a level by up to as much again, either way. Any other charge takes the change of the nearest one that was repeated.", "As the Fermi level rises through the gap, the defect's charge seems to go from +1 to 0, then −1. (+1/0) lies 6.02 eV above the valence-band top and 1.26 eV below the conduction-band bottom. (0/−1) isn't settled, and came out 6.11 eV above the valence-band top and 1.17 eV below the conduction-band bottom.", "Counting from the valence-band top, the study from r²SCAN's energies, in HSE06's gap of 5.7 eV, has (+1/0) at 5.00 eV; (0/−1) at 5.04 eV. That puts (+1/0) 0.70 eV and (0/−1) 0.66 eV below HSE06's conduction-band bottom. Not all of that study's levels are settled.", "At a charge of +1, it has 9 O at 2.36 to 2.88 Å and 1 Sc at 2.82 Å, and one Sc atom has moved 1.7 Å away from it. At a charge of 0, with one unpaired electron and 58% of the atoms' spin on two Sc, it has 6 O at 2.31 to 2.67 Å and 3 Sc at 2.50 to 2.62 Å. At a charge of −1, it has 6 O at 2.33 to 2.47 Å and 4 Sc at 2.62 to 2.68 Å, and one Sc atom has moved 0.8 Å away from it.", "The defect's own relaxation in DD-RSH-CAM gained 0.04 eV at +1, 0.04 eV at 0 and 0.04 eV at −1.", "At a charge of 0 the defect can capture a hole from the valence-band top, which frees 6.02 eV. The atoms then rearrange, by 16.0 amu^½ Å in mass-weighted distance, and give 1.58 eV to phonons, so the emission peaks at 4.43 eV. Of that relaxation, 0.33 eV is the correction for the cell's size, mostly for the ions' polarisation beyond it. The motion and its forces are only those within the cell. An atom moves by 1.5 Å or more, even to the nearest copy of the final structure. Any error in DD-RSH-CAM's gap passes into these energies. So this capture's relaxation may include a step from one well to another, which one pair of parabolas doesn't describe, and no phonon energy, Huang–Rhys factor, barrier or width is given. This hybrid's light, as it's calculated here, wasn't checked against measurement.", "In our tests on oxides of Zn, Cd or main-group metals, DD-RSH-CAM's gap was usually wider than the measured one, in nine of them by 0.7 eV on average. So this gap may be too wide, and levels may lie nearer one edge or both than is given."]}, "run_times": ["HSE06 single point, with a search for lower states, in our DFT code (80 atoms): 18 s on one H200.", "HSE06 relaxation, with a search for lower states, in our DFT code (80 atoms): 15 s on one H200.", "HSE06 band edges of the host in our DFT code (40 atoms): 44 s on 16 vCPUs (AMD EPYC).", "HSE06 relaxation of the host's own cell in our DFT code (40 atoms): 368 s on 8 vCPUs (Intel Xeon).", "HSE06 band edges of the host in our DFT code (40 atoms): 79 s on 8 vCPUs (AMD EPYC).", "HSE06 relaxation, with a search for lower states, in our DFT code, 5 runs (81 atoms): 592 to 1,650 s each on 8 vCPUs (AMD EPYC, AMD EPYC 9755, Intel Xeon).", "DD-RSH-CAM single point, with a search for lower states, in our DFT code, 2 runs (80 to 81 atoms): 328 to 509 s each on 8 vCPUs (AMD EPYC, Intel Xeon).", "DD-RSH-CAM relaxation, with a search for lower states, in our DFT code, 6 runs (80 to 81 atoms): 453 to 2,736 s each on 8 vCPUs (AMD EPYC, AMD EPYC 9755, Intel Xeon).", "DD-RSH-CAM band edges of the host in our DFT code, 2 runs (40 atoms): 67 to 193 s each on 16 vCPUs (AMD EPYC, Intel Xeon).", "DD-RSH-CAM relaxation of the host's own cell in our DFT code (40 atoms): 847 s on 8 vCPUs (Intel Xeon).", "HSE06 single point, with a search for lower states, in our DFT code (81 atoms): 15 s on one H100.", "HSE06 relaxation, with a search for lower states, in our DFT code (81 atoms): 24 s on one H100.", "DD-RSH-CAM relaxation, with a search for lower states, in our DFT code (81 atoms): 59 s on one H100.", "HSE06 single point of a reference in our DFT code (1 atoms): 16 s on 8 vCPUs (AMD EPYC).", "r²SCAN single point, with a search for lower states, in our DFT code, 4 runs (80 to 81 atoms): 52 to 254 s each on 8 vCPUs (AMD EPYC, AMD EPYC 9755, Intel Xeon).", "r²SCAN single point of a reference in our DFT code (1 atoms): 4 s on 8 vCPUs (AMD EPYC).", "G₀W₀ of the host in our DFT code (40 atoms): 17 s on 16 vCPUs (AMD EPYC).", "G₀W₀ of a doped supercell in our DFT code (81 atoms): 179 s on 16 vCPUs (Intel Xeon Platinum 8259CL)."]}